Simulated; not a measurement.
{"formula": "Y4AuTe2S", "space_group": "P2/m", "property": "Bader charges", "method": {"name": "r²SCAN+rVV10, with Bader's analysis of the density", "program": "our DFT code", "known_error": "In our tests on over 100 crystals, our DFT code's and VASP's mean charges of an element differed by 0.01 e in the median, and by about 0.3 e at most, in perchlorates, where our DFT code's match a calculation with all the electrons."}, "notes": ["A Bader charge is not an oxidation state: in a salt it's usually smaller, and in an alloy it also counts how the atoms share the space.", "Our own script averages the atoms' charges, and gives any maximum of the density on a bond between two like atoms of a non-metal or metalloid to those atoms.", "Electrons between the atoms, as in an electride, count as an atom's unless the density has a maximum there.", "The values leave out spin–orbit coupling."], "values": {"mean_charges_e": {"Y": 1.73, "Au": -2.34, "Te": -1.46, "S": -1.67}, "mean_basin_volumes_Å3": {"Y": 16.3, "Au": 36.9, "Te": 39.6, "S": 29.3}}, "structure": {"cell": {"a": 7.348, "b": 4.08, "c": 7.397, "beta": 108.26}, "sites": [["Y", "2m", 0.2643, 0, 0.7824], ["Y", "2n", 0.2388, 0.5, 0.221], ["Au", "1a", 0, 0, 0], ["Te", "1f", 0, 0.5, 0.5], ["Te", "1g", 0.5, 0, 0.5], ["S", "1e", 0.5, 0.5, 0]], "relaxed_in": "r²SCAN+rVV10", "starting_structure": "a calculated one from the Alexandria database"}, "ground_state": {"method": "r²SCAN+rVV10", "program": "our DFT code", "energy_above_hull_meV_per_atom": 48, "magnetic_order": "none"}, "run_times": {"this_property": ["Our DFT code, r²SCAN+rVV10 single point with Bader charges (8 atoms, 420 k-points): 16 s on 16 vCPUs (AMD EPYC)."]}}